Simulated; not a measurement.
{"formula": "MgV2O6", "space_group": "C2/c", "property": "spin–orbit splittings at the band edges", "method": {"name": "r²SCAN with spin–orbit coupling", "program": "dft", "known_error": "In our tests on 11 semiconductors with no atom heavier than tellurium, r²SCAN's split-off energies were typically 5% under the measured ones (in Carrier and Wei, arXiv:cond-mat/0403409), while its gaps are usually too narrow, and its spin splittings have had only one test against measurement (Sakano et al., arXiv:1205.3005)."}, "notes": ["The bands, and so the gap, were made self-consistent with spin–orbit coupling, with no atom moved.", "The crystal has an inversion, which with time reversal keeps every level twofold, so no band's spins are split.", "Coordinates of k are in the reciprocal axes of the conventional cell.", "The remaining notes are on the crystal's structure and ground state.", "In our tests on thirteen oxides of pentavalent V, the gap in r²SCAN was from 13% narrower than the measured one to 30% wider, and more often wider."], "values": {"r²SCAN_gap_without_the_coupling_eV": 3.24, "r²SCAN_gap_with_the_coupling_eV": 3.24, "valence_top_at": "Γ", "conduction_bottom_at": "near k = (0.08, 0, 0.42)", "valence_spin_splitting_meV": 0, "valence_spin_splitting_coefficient_α_eV_Å": 0, "conduction_spin_splitting_meV": 0, "conduction_spin_splitting_coefficient_α_eV_Å": 0}, "structure": {"cell": {"a": 10.004, "b": 8.972, "c": 5.789, "beta": 110.86}, "sites": [["Mg", "4e", 0, 0.0859, 0.25], ["V", "8f", 0.2037, 0.4102, 0.2461], ["O", "8f", 0.117, 0.0781, 0.6381], ["O", "8f", 0.1387, 0.4915, 0.9492], ["O", "8f", 0.1484, 0.2371, 0.2272]], "relaxed_in": "r²SCAN", "starting_structure": "a guess, made by putting other elements into another crystal's structure, and relaxing or resizing it with learned potentials"}, "ground_state": {"method": "r²SCAN", "program": "dft", "energy_above_hull_meV_per_atom": 0, "magnetic_order": "none"}, "notes_on_the_results": {"notes": ["Without the coupling, neither edge is a threefold level that lies clear of the other bands, so no split-off energy is given."]}, "run_times": {"this_property": ["r²SCAN+SOC single point with band energies (18 atoms, 36 k-points, with a search for the band edges over many further k-points): 10 s on 16 vCPUs (AMD EPYC)."]}}